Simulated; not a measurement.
{"formula": "Ce2ThN3", "space_group": "P-3m1", "property": "magnetic ground state among collinear orders", "method": {"name": "r²SCAN", "program": "dft", "known_error": "On compounds of Ce, Yb and the actinides in our tests, it told rightly whether a magnet has a net moment or is an antiferromagnet in 29 of 41, and gave moments to 30 of 43 that have no magnetic order. Its competing phases and elements may have used any of our builds. Put on one zero, their energies agreed within 0.13 meV per atom in nine of ten, but about one magnetic run in fifty ended in another state."}, "notes": ["The moments are spins alone, and a site's is that within a sphere whose radius is about 0.4 of its atom's shortest bond.", "A label such as N1 counts that element's sites, in the structure's order.", "The values with spin–orbit coupling rest on a further run, with no atom moved and the spins started along c. All the others leave it out. A small change in Ce's spin doesn't show that the coupling matters little.", "The polarisation is averaged over about 0.1 eV.", "r²SCAN leaves the 4f electron of trivalent Ce at the Fermi level, which can make an insulator a metal. A partly filled 4f shell has several states in r²SCAN, and a calculation can end in one that is up to 0.1 eV per atom above the lowest.", "r²SCAN can give a metal moments that are too large, or that the real one lacks, and can choose the wrong order.", "The moment on Ce is the spin alone, without the orbital moment, which opposes the spin and is usually larger."], "caution": "Some of these results are doubtful; see the notes after them.", "values": {"magnetic_order": "ferromagnetic", "kind_of_order_is_decided_in_this_method": false, "net_moment_μB_per_formula_unit": 1.65, "magnetisation_T": 0.19, "site_moments_μB": {"Ce": 0.69, "N1": -0.05}, "spin_polarisation_at_fermi_level_percent": 54, "with_spin_orbit": {"sizes_of_spin_moments_μB": {"Ce": 0.66}, "net_spin_moment_μB_per_formula_unit": 1.57}, "without_it_on_the_same_k_points": {"sizes_of_spin_moments_μB": {"Ce": 0.68}, "net_spin_moment_μB_per_formula_unit": 1.6}, "list_of_orders": [{"order": "parallel spins", "energy_meV_per_magnetic_atom": 0}, {"order": "spins opposed in 2/3 of the Ce–Ce pairs at 3.57 Å, none at 5.09 Å and 1/3 at 6.33 Å", "energy_meV_per_magnetic_atom": 1.3}, {"order": "spins opposed in none of the Ce–Ce pairs at 3.57 Å, none at 5.09 Å and all at 6.33 Å", "energy_meV_per_magnetic_atom": 1.5}, {"order": "spins opposed in 1/3 of the Ce–Ce pairs at 3.57 Å, 2/3 at 5.09 Å and 2/3 at 6.33 Å", "energy_meV_per_magnetic_atom": 1.6}, {"order": "spins opposed in 1/3 of the Ce–Ce pairs at 3.57 Å, all at 5.09 Å and 1/3 at 6.33 Å", "energy_meV_per_magnetic_atom": 5.7}]}, "structure": {"cell": {"a": 3.637, "c": 8.86}, "sites": [["Ce", "2d", "1/3", "2/3", 0.3373], ["Th", "1a", 0, 0, 0], ["N", "1b", 0, 0, 0.5], ["N", "2d", "1/3", "2/3", 0.8397]], "relaxed_in": "r²SCAN", "starting_structure": "a calculated one from the Alexandria database"}, "ground_state": {"method": "r²SCAN", "program": "dft", "energy_above_hull_meV_per_atom": 4}, "notes_on_the_results": {"notes": ["By their coarse meshes of k-points, the list's energies can be several meV off.", "The magnetic order is undecided, since the lowest states are too close to rank with confidence. One of them has opposed spins and no net moment, and the values are for another. The pairs that N bridges at over 140° are Ce–N–Ce at 5.09 Å (180°).", "This is the lowest state found from 14 collinear starts. The list's distances and energies, per Ce, are from rougher runs with fewer k-points, on the structure relaxed from parallel spins. With the two compared states relaxed and with the full k-points, the best other state lies 0.6 meV per Ce higher. The list leaves out further states, from +2.0 up."]}}